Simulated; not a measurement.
{"formula": "Na2Ba2SrAl4F20", "space_group": "P2_1/c", "property": "refractive index and optical absorption", "method": {"name": "r²SCAN by independent particles, moved to HSE06's gap, without excitons, local fields, phonons or spin–orbit coupling", "program": "dft", "known_error": "In our tests on 54 crystals with direct gaps over 1.2 eV, it missed the refractive index measured below the gap by 3% on average, while Abbe numbers were about a quarter too high, and absorption near the edge was often only half the measured."}, "notes": ["The onsets rest on HSE06's gap, which is too narrow in such halides, and leave out excitons, which lower a real edge and so take back part of that error. In our tests on five, that gap lay from 1.5 eV under the measured edge of absorption to 0.3 above it.", "The remaining notes are on the crystal's structure and ground state.", "The gap of a halide in r²SCAN is typically 25 to 35% too narrow, by our tests."], "structure": {"cell": {"a": 5.233, "b": 20.233, "c": 8.735, "beta": 126.23}, "sites": [["Na", "4e", 0.2291, 0.0901, 0.7338], ["Ba", "4e", 0.0264, 0.2223, 0.0071], ["Sr", "2a", 0, 0, 0], ["Al", "4e", 0.2983, 0.6012, 0.2851], ["Al", "4e", 0.4787, 0.6374, 0.961], ["F", "4e", 0.0983, 0.6762, 0.8404], ["F", "4e", 0.121, 0.0995, 0.423], ["F", "4e", 0.184, 0.6043, 0.4421], ["F", "4e", 0.3088, 0.6891, 0.2791], ["F", "4e", 0.3082, 0.5136, 0.2998], ["F", "4e", 0.2888, 0.1021, 0.0153], ["F", "4e", 0.3119, 0.5672, 0.8066], ["F", "4e", 0.3413, 0.2067, 0.3827], ["F", "4e", 0.42, 0.5959, 0.1247], ["F", "4e", 0.4605, 0.1775, 0.6996]], "relaxed_in": "r²SCAN", "starting_structure": "a calculated one from the Materials Project"}, "values": {"refractive_index_at_long_wavelengths": 1.42, "electronic_permittivity": 2.03, "refractive_index_at_589_nm": 1.43, "birefringence_at_long_wavelengths": 0.005, "birefringence_at_589_nm": 0.006, "abbe_number": 120, "onset_of_direct_absorption_at_1_per_μm_eV": 9.84, "onset_above_band_gap_eV": 0.19, "onset_of_direct_absorption_at_10_per_μm_eV": 10.69, "direct_absorption_at_589_nm_per_μm": 0, "efficiency_of_an_ideal_solar_cell_0.5_μm_thick_by_direct_absorption_percent": 0.0}, "measured": ["Measured on Na2SrBa2Al4F20 (bøgvadite): refractive index 1.433 (single crystal, at 589 nm, least principal value)."], "ground_state": {"method": "r²SCAN", "program": "dft", "energy_above_hull_meV_per_atom": 1, "magnetic_order": "none"}, "notes_on_the_results": {"notes": ["Every transition is moved up by 1.36 eV, which makes the least direct gap 9.65 eV, as in HSE06. That is also its band gap.", "The transition across r²SCAN's least direct gap, at Γ, is weak: its Kane energy 2|p|²/m is 0.14 eV, as a mean over polarisations. The first transition at that point whose mean Kane energy is 1 eV or more lies 0.18 eV higher.", "Some polarisation reaches 1 per μm at 9.80 eV, and at 9.92 eV all of them do, a spread of 0.12 eV. The first polarisation lies at 18° from a and the last along b, 90° apart.", "Up to 17 eV, the mean ε₂, smoothed by 0.1 eV, has a peak of 2.0 at 12.7 eV."]}, "run_times": {"this_property": ["HSE06 single point with band energies (58 atoms, 12 k-points, bands at 6 k-points): 46 s on 32 vCPUs (AMD EPYC).", "r²SCAN single point with independent-particle optics (58 atoms, 24 k-points, 12-point k-mesh for the optics, 427 bands, k·p interpolation between the k-points): 95 s on 16 vCPUs (AMD EPYC).", "r²SCAN single point with independent-particle optics (58 atoms, 24 k-points, 1 k-point for the optics, 163 empty bands): 45 s on 16 vCPUs (AMD EPYC).", "Together these used 62 vCPU-minutes."]}}